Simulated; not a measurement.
{"formula": "AcAg2BSe4", "space_group": "I222", "property": "relaxed structure and formation energy", "method": {"name": "r²SCAN", "program": "dft", "known_error": "On compounds other than oxides and halides in our tests, it missed measured formation enthalpies by 0.06 eV per atom and volumes by 1.6% on average."}, "notes": ["A learned potential took the relaxation's first steps, and DFT finished it. No distortion of lower symmetry was looked for, except any that an order of spins or orbitals brings, so the crystal may be unstable against one.", "The values with spin–orbit coupling rest on a further run, with no atom moved. All the others leave it out.", "The hull is built from a list of measured and predicted phases of these elements, in the same method. Most of those were relaxed by a learned potential and then loosely by DFT, which in a few left the potential's cell as it was.", "In our tests the cohesive energies of 22 transition metals missed by 0.4 eV per atom on average, and a compound carries its elements' errors in proportion.", "Our list of phases has no other structure of this formula, so none was compared.", "Actinium has no stable isotope, so this crystal is radioactive.", "r²SCAN puts Cu's and Ag's filled d levels too high, so such a compound's gap is typically 0.6 to 1.1 eV too narrow, and can close."], "caution": "Some of these results are doubtful; see the notes after them.", "structure": {"cell": {"a": 6.872, "b": 6.948, "c": 7.723}, "sites": [["Ag", "4i", 0, 0, 0.2033], ["Ac", "2b", 0.5, 0, 0], ["B", "2d", 0, 0.5, 0], ["Se", "8k", 0.1799, 0.3259, 0.1482]], "relaxed_in": "r²SCAN", "before_relaxation": {"source": "a calculated one from the Alexandria database", "space_group": "I222", "cell": {"a": 6.896, "b": 7.003, "c": 7.752}, "sites": [["Ag", "4i", 0, 0, 0.2044], ["Ac", "2b", 0.5, 0, 0], ["B", "2d", 0, 0.5, 0], ["Se", "8k", 0.1795, 0.3266, 0.1486]]}}, "values": {"formation_energy_eV_per_atom": -0.859, "energy_above_hull_meV_per_atom": 21, "cohesive_energy_eV_per_atom": 4.05, "band_gap_eV": 0.49, "gap_is_direct": true, "least_direct_gap_eV": 0.49, "density_g_per_cm3": 6.93, "volume_Å3_per_atom": 23.05, "magnetic_order": "none", "formation_energy_with_spin_orbit_eV_per_atom": -0.854, "band_gap_with_spin_orbit_eV": 0.49, "least_direct_gap_with_spin_orbit_eV": 0.49, "dimensions_of_bonding": 3, "is_polar": false, "nearest_neighbours_Å": {"B–Se": 2.07, "Ag–Se": 2.61, "Ac–Se": 3.22}, "neighbours": {"Ag": "4 Se (2 at 2.61 and 2 at 2.76 Å) and 1 Ag at 3.14 Å [AgSe₄, with angles of 94, 131 and 161°]", "Ac": "8 Se (4 at 3.22 and 4 at 3.36 Å) [AcSe₈ triangular dodecahedron]", "B": "4 Se at 2.07 Å", "Se": "1 B at 2.07 Å, 2 Ag at 2.61 and 2.76 Å and 2 Ac at 3.22 and 3.36 Å"}, "shortest_distances_of_other_pairs_Å": {"Ag–Ac": 3.78}, "lowest_mixture_of_other_formulas": [{"formula": "AcSe2", "space_group": "P2_1/c", "share_of_atoms": 0.375, "formation_energy_eV_per_atom": -2.056, "structure_is_by_analogy": true}, {"formula": "Ag2Se", "space_group": "P2_12_12_1", "share_of_atoms": 0.375, "formation_energy_eV_per_atom": -0.132, "structure_is_from": "the Materials Project"}, {"formula": "BSe", "space_group": "C2/m", "share_of_atoms": 0.25, "formation_energy_eV_per_atom": -0.238, "structure_is_from": "our own calculations"}], "energy_above_that_mixture_meV_per_atom": 21}, "notes_on_the_results": {"notes": ["With a gap as narrow as this crystal's, r²SCAN can put the wrong valley lowest, as it does in Ge.", "Through its 4 Se, Ag shares edges with 4 Ac, and corners with 4 Ag (Ag–Se–Ag 134°) and 4 B. Through its 8 Se, Ac shares edges with 8 Ag and 2 B, and corners with 8 Ac and 4 B. Through its 4 Se, B shares edges with 2 Ac, and corners with 8 Ag and 4 Ac.", "The formation energy is relative to fcc Ag, fcc Ac, α-rhombohedral B and trigonal Se.", "No moments survive from a start with parallel spins.", "The band gap is direct, at the zone-boundary point k = (0, 0, 1). Here k is in the reciprocal axes of the conventional cell."]}, "run_times": {"relaxation_and_ground_state": ["The learned potential PET-MAD, first guess at the structure, which DFT may not use (8 atoms): 15 s on 4 vCPUs (AMD EPYC).", "r²SCAN single point, 3 runs (8 atoms): from 16 s (4×4×4 k-mesh) to 51 s (4×4×4 k-mesh, spin-polarised) on 4 vCPUs (Intel Xeon), summing to 99 s.", "r²SCAN relaxation (8 atoms, 108 k-points, 6 steps): 1.7 min on 4 vCPUs (Intel Xeon).", "r²SCAN single point with band energies (8 atoms, 5×5×5 k-mesh, bands at 153 k-points): 32 s on 16 vCPUs (Intel Xeon).", "r²SCAN single point with band energies, 2 runs (8 atoms, 5×5×5 k-mesh): 31 s (bands at 15 k-points) and 33 s (bands at 20 k-points) on 4 vCPUs (Intel Xeon).", "r²SCAN+SOC single point with band energies (8 atoms, 4×4×4 k-mesh, bands at 8 k-points): 1.8 min on 4 vCPUs (Intel Xeon).", "Together these used 34 vCPU-minutes."]}}